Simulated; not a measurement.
{"formula": "Y4ZnGa3", "space_group": "Imm2", "property": "plasma frequency and Fermi velocity", "method": {"name": "r²SCAN", "program": "The DFT code and BoltzTraP2 26.3.1", "known_error": "In our tests on 28 metals, its plasma frequencies missed the measured ones by 13% in the median and were mostly too high, most of all in the magnets Fe and FeSn, at 1.7 and 2.6 times the measured."}, "notes": ["BoltzTraP2 interpolated the bands from 1235 irreducible k-points. The sums over the Fermi surface are at 300 K, without spin–orbit coupling. The plasma frequency is Drude's, unscreened. All electrons are taken to have one mean free path λ, which isn't calculated. Correlations that make electrons heavier are left out.", "These are the figures of the magnetic order that is given, and can change much with that order."], "caution": "The crystal's structure or ground state is in some doubt; see the notes after the results.", "values": {"plasma_frequency_eV": 2.75, "rms_fermi_velocity_1e5_m_per_s": 3.44, "resistivity_times_mean_free_path_1e-16_ohm_m2": 23.8, "lowest_plasma_frequency_eV": 1.46, "highest_plasma_frequency_eV": 3.87, "resistivity_times_mean_free_path_along_best_axis_1e-16_ohm_m2": 12.7, "resistivity_times_mean_free_path_along_worst_axis_1e-16_ohm_m2": 69.2, "spin_polarisation_of_current_percent": 7}, "structure": {"cell": {"a": 4.039, "b": 4.308, "c": 21.902}, "sites": [["Y", "2a", 0, 0, 0], ["Y", "2a", 0, 0, 0.392], ["Y", "2b", 0, 0.5, 0.1441], ["Y", "2b", 0, 0.5, 0.7531], ["Zn", "2a", 0, 0, 0.5365], ["Ga", "2a", 0, 0, 0.8585], ["Ga", "2b", 0, 0.5, 0.2855], ["Ga", "2b", 0, 0.5, 0.6099]], "relaxed_in": "r²SCAN", "starting_structure": "a calculated one from the Materials Project"}, "ground_state": {"method": "r²SCAN", "program": "dft", "energy_above_hull_meV_per_atom": 14, "magnetic_order": "ferromagnetic"}, "notes_on_the_results": {"notes": ["The plasma frequency is 3.87 eV along a, 2.35 along b and 1.46 along c, with a root mean square of 2.75.", "The resistivity times λ is 12.7 × 10⁻¹⁶ Ω m² along a, 30.5 along b and 69.2 along c, with a harmonic mean of 23.8.", "The mean plasma frequency is 2.01 eV for the majority spin and 1.88 eV for the minority spin, which add in squares. In these sums the two spins have 0.39 and 0.19 states per eV and atom, with root-mean-square velocities of 3.06 and 4.11 × 10⁵ m/s. With one relaxation time, the current's spin polarisation is 7%, in favour of the majority spin.", "The remaining notes are on the crystal's structure and ground state.", "DFT often gives a metal weak moments that the real one lacks, so this one's may not be real."]}, "run_times": {"this_property": ["r²SCAN single point with band energies, 7 runs (8 atoms, 480 k-points, spin-polarised): from 32 s (bands at 82 k-points) to 96 s (bands at 1,235 k-points) on 16 vCPUs (AMD EPYC), summing to 5.9 min.", "BoltzTraP2, band interpolation and Boltzmann transport, 4 runs (8 atoms, 17 bands): from 6 s (82 irreducible k-points) to 15 s (1,235 irreducible k-points) on 4 vCPUs (AMD EPYC), summing to 34 s.", "Together these used 96 vCPU-minutes."]}}